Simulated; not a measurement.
{"material": "YS on GaAs(001)", "family": "metallic compounds on III–V and II–VI semiconductors", "design": {"semiconductor": "GaAs", "face": "(001)", "contact": "YS"}, "name": "YS on GaAs(001)", "semiconductor": "GaAs", "semiconductor_face": "(001)", "contact": "YS", "contact_structure": "relaxed from COD 1539528", "contact_space_group": "Fm-3m", "spin": "none, so any magnetic order is left out", "terminating_element": null, "segregated_element": null, "method": "Periodic cells of alternating semiconductor and contact, each with two interfaces and its own orientation of the contact, which takes the strain. The learned potential PET-MAD chose each cell's endings and arrangement. Our DFT code then relaxed all but the semiconductor's middle in r²SCAN (PAW, 480 eV). A barrier joins r²SCAN's Fermi level to the bulk's HSE06 band edges through the electrostatic potential in that middle, with spin–orbit coupling in the valence edge. It and the interface energy are means of the cell's two interfaces. The interface energy is against the bulk semiconductor and the strained contact, whose strain energy is the learned potential's, at the chemical potentials given, and against the pure element for any added atoms. A relaxation has settled once its forces are under 0.12 eV/Å and the next step promises under 0.03 eV, or once they are under 0.35 eV/Å and two steps have gained under 0.03 eV.", "check_against_measurements": {"summary": "This method failed its comparison with measurements on such contacts. Against 47 published barriers of cleanly laid contacts on III–V crystals, nearly all pure metals and two on an antimony-covered face, it was 0.30 eV off (root mean square), and 0.19 eV too low on average. The difference between two contacts on one crystal was 0.22 eV off, which is worse than the 0.17 eV of predicting none, though the difference between two semiconductors under one metal did beat that. These compounds, the ordered alloys and interface energies are unchecked. So these values are this method's, and aren't known to be a real contact's.", "properties": {}}, "notes": ["arsenic's chemical potential is against its layers as r²SCAN relaxed them, which lie much further apart than in grey arsenic", "every interface is clean and at 0 K; the search lets the outer 3 to 4 Å of each crystal mix, which for a reactive metal can take up most or all of the contact, as that may be only 11 Å thick", "the search is short and can miss the lowest arrangement, and the barriers have no image lowering or band bending", "the k-mesh is shifted to leave out the zone's centre, so states at a band's very edge aren't sampled; a negative barrier means that the Fermi level lies in the band, and its size is rough", "VASP supplied the band edges' small steps from the k-mesh to the true extrema, and the spin–orbit shift"], "caution": "Some of these results are doubtful; see the notes after them.", "electron_barrier_eV": 1.0, "hole_barrier_eV": 0.23, "hse06_band_gap_eV": 1.23, "interface_energy_J_per_m2": 0.09, "values_are": "means over the cells", "cells_without_a_result": 0, "barrier_standard_error_eV": 0.21, "barrier_standard_error_is": "from the difference between a cell's two interfaces", "chemical_potentials_against_the_elements_eV": {"Ga": -0.45, "As": -0.45, "Y": -2.28, "S": -2.28}, "cells": [{"contact_face": "(100)", "contact_strains_percent": [2.6, 2.6], "area_angstrom2": 64.3, "formula": "As36Ga32S20Y20", "electron_barrier_eV": 1.08, "hole_barrier_eV": 0.15, "interface_energy_J_per_m2": -0.09, "rough_electron_barriers_at_the_semiconductors_upper_and_lower_faces_from_the_field_in_its_middle_eV": [1.5, 0.65], "k_mesh": [4, 4, 1], "largest_force_eV_per_angstrom": 0.056, "relaxation_settled": true, "thickest_mixed_layer_angstrom": 0.0, "contact_atoms": 40, "contact_atoms_over_3.6_angstrom_from_the_semiconductors": 24, "structure_from_the_learned_potential": {"lattice_angstrom": [[8.019, 0.0, 0.0], [0.0, 8.019, 0.0], [1.998, 2.0, 39.189]], "species": ["S", "S", "S", "S", "Y", "Y", "Y", "Y", "S", "S", "S", "S", "Y", "Y", "Y", "Y", "As", "As", "As", "As", "Ga", "Ga", "Ga", "Ga", "As", "As", "As", "As", "Ga", "Ga", "Ga", "Ga", "As", "As", "As", "As", "Ga", "Ga", "Ga", "Ga", "As", "As", "As", "As", "Ga", "Ga", "Ga", "Ga", "As", "As", "As", "As", "Ga", "Ga", "Ga", "Ga", "As", "As", "As", "As", "Ga", "Ga", "Ga", "Ga", "As", "As", "As", "As", "Ga", "Ga", "Ga", "Ga", "As", "As", "As", "As", "Ga", "Ga", "Ga", "Ga", "As", "As", "As", "As", "Y", "Y", "Y", "Y", "S", "S", "S", "S", "S", "S", "S", "S", "Y", "Y", "Y", "Y", "Y", "Y", "Y", "Y", "S", "S", "S", "S"], "cartesian_positions_angstrom": [[0.0, 4.01, -16.919], [4.01, 4.01, -16.919], [-0.001, 8.02, -16.881], [4.009, 8.02, -16.882], [6.016, 2.021, -16.891], [2.006, 5.998, -16.892], [2.006, 2.021, -16.891], [6.016, 5.998, -16.892], [6.015, 1.85, -14.245], [2.005, 1.85, -14.245], [2.005, 6.163, -14.246], [6.015, 6.163, -14.246], [0.0, 8.016, -13.581], [4.01, 8.016, -13.582], [2.004, 4.006, -12.385], [6.014, 4.006, -12.385], [4.013, 6.013, -11.434], [0.001, 1.998, -11.434], [0.004, 6.013, -11.434], [4.01, 1.997, -11.434], [2.006, 1.965, -9.924], [6.016, 1.965, -9.924], [2.009, 6.046, -9.923], [6.018, 6.046, -9.923], [2.007, 4.005, -8.525], [6.019, 4.005, -8.524], [6.018, 8.015, -8.494], [2.007, 8.015, -8.494], [4.012, 4.008, -7.104], [0.003, 4.008, -7.102], [4.012, -0.002, -7.078], [0.002, -0.002, -7.077], [4.01, 6.008, -5.675], [4.01, 2.006, -5.675], [8.02, 6.009, -5.674], [8.02, 2.005, -5.674], [6.015, 2.005, -4.253], [6.015, 6.015, -4.253], [2.005, 2.005, -4.253], [2.005, 6.015, -4.253], [6.015, 4.01, -2.835], [6.015, 0.0, -2.835], [2.005, 4.01, -2.835], [2.005, 0.0, -2.835], [0.0, 0.0, -1.418], [0.0, 4.01, -1.418], [4.01, 0.0, -1.418], [4.01, 4.01, -1.418], [0.0, 2.005, 0.0], [0.0, 6.015, 0.0], [4.01, 2.005, 0.0], [4.01, 6.015, 0.0], [2.005, 6.015, 1.418], [2.005, 2.005, 1.418], [6.015, 6.015, 1.418], [6.015, 2.005, 1.418], [2.005, 0.0, 2.835], [2.005, 4.01, 2.835], [6.015, 0.0, 2.835], [6.015, 4.01, 2.835], [4.01, 4.01, 4.253], [4.01, 0.0, 4.253], [8.019, 4.01, 4.253], [8.019, 0.0, 4.253], [4.007, 6.014, 5.661], [4.007, 2.004, 5.661], [8.018, 6.014, 5.659], [8.018, 2.004, 5.659], [6.013, 2.006, 7.099], [2.001, 2.006, 7.1], [6.013, 6.016, 7.099], [2.002, 6.016, 7.1], [6.009, 0.0, 8.498], [6.009, 4.01, 8.498], [2.003, 4.01, 8.499], [2.002, 8.019, 8.499], [-0.004, 4.012, 9.941], [-0.004, 8.016, 9.941], [4.006, 8.016, 9.943], [4.006, 4.012, 9.943], [8.006, 2.004, 11.346], [8.007, 6.014, 11.354], [3.997, 2.004, 11.346], [3.997, 6.014, 11.355], [6.0, 2.009, 13.379], [1.99, 2.009, 13.379], [6.001, 6.018, 13.391], [1.991, 6.019, 13.391], [8.005, 8.024, 14.111], [3.996, 0.004, 14.111], [3.996, 4.007, 14.112], [8.006, 4.007, 14.112], [1.996, 2.004, 16.681], [6.006, 6.014, 16.658], [1.997, 6.014, 16.658], [6.006, 2.004, 16.68], [-0.006, 8.016, 16.803], [4.003, -0.004, 16.803], [4.003, 4.009, 16.803], [-0.006, 4.009, 16.803], [2.0, 2.0, 19.491], [2.0, 6.01, 19.467], [6.01, 2.0, 19.491], [6.01, 6.01, 19.467], [-0.007, 4.003, 19.54], [-0.007, 8.019, 19.539], [4.003, 4.003, 19.54], [4.003, 8.019, 19.539]]}, "structure_relaxed_in_r2scan": {"lattice_angstrom": [[8.019, 0.0, 0.0], [0.0, 8.019, 0.0], [1.997, 2.005, 39.248]], "species": ["S", "S", "S", "S", "Y", "Y", "Y", "Y", "S", "S", "S", "S", "Y", "Y", "Y", "Y", "As", "As", "As", "As", "Ga", "Ga", "Ga", "Ga", "As", "As", "As", "As", "Ga", "Ga", "Ga", "Ga", "As", "As", "As", "As", "Ga", "Ga", "Ga", "Ga", "As", "As", "As", "As", "Ga", "Ga", "Ga", "Ga", "As", "As", "As", "As", "Ga", "Ga", "Ga", "Ga", "As", "As", "As", "As", "Ga", "Ga", "Ga", "Ga", "As", "As", "As", "As", "Ga", "Ga", "Ga", "Ga", "As", "As", "As", "As", "Ga", "Ga", "Ga", "Ga", "As", "As", "As", "As", "Y", "Y", "Y", "Y", "S", "S", "S", "S", "S", "S", "S", "S", "Y", "Y", "Y", "Y", "Y", "Y", "Y", "Y", "S", "S", "S", "S"], "cartesian_positions_angstrom": [[0.0, 4.008, -16.982], [4.01, 4.008, -16.982], [0.0, 8.017, -16.952], [4.01, 8.017, -16.952], [6.015, 2.021, -16.906], [2.005, 5.994, -16.907], [2.005, 2.021, -16.906], [6.015, 5.994, -16.907], [6.015, 1.843, -14.271], [2.005, 1.843, -14.271], [2.005, 6.17, -14.271], [6.015, 6.17, -14.271], [0.0, 8.016, -13.555], [4.01, 8.016, -13.555], [2.006, 4.006, -12.448], [6.016, 4.006, -12.448], [4.011, 6.008, -11.419], [0.001, 2.004, -11.418], [0.001, 6.008, -11.419], [4.011, 2.004, -11.418], [2.006, 1.977, -9.912], [6.015, 1.977, -9.912], [2.006, 6.035, -9.913], [6.015, 6.035, -9.913], [2.005, 4.006, -8.513], [6.016, 4.006, -8.513], [6.016, 8.016, -8.501], [2.006, 8.016, -8.501], [4.011, 4.008, -7.097], [0.001, 4.008, -7.096], [4.011, -0.002, -7.079], [0.001, -0.002, -7.079], [4.01, 6.009, -5.679], [4.01, 2.007, -5.679], [8.02, 6.009, -5.678], [8.02, 2.007, -5.678], [6.015, 2.005, -4.253], [6.015, 6.015, -4.253], [2.005, 2.005, -4.253], [2.005, 6.015, -4.253], [6.015, 4.01, -2.835], [6.015, 0.0, -2.835], [2.005, 4.01, -2.835], [2.005, 0.0, -2.835], [0.0, 0.0, -1.418], [0.0, 4.01, -1.418], [4.01, 0.0, -1.418], [4.01, 4.01, -1.418], [0.0, 2.005, 0.0], [0.0, 6.015, 0.0], [4.01, 2.005, 0.0], [4.01, 6.015, 0.0], [2.005, 6.015, 1.418], [2.005, 2.005, 1.418], [6.015, 6.015, 1.418], [6.015, 2.005, 1.418], [2.005, 0.0, 2.835], [2.005, 4.01, 2.835], [6.015, 0.0, 2.835], [6.015, 4.01, 2.835], [4.01, 4.01, 4.253], [4.01, 0.0, 4.253], [8.019, 4.01, 4.253], [8.019, 0.0, 4.253], [4.008, 6.015, 5.665], [4.008, 2.005, 5.665], [8.018, 6.015, 5.664], [8.018, 2.005, 5.664], [6.013, 2.005, 7.095], [2.002, 2.005, 7.096], [6.013, 6.014, 7.095], [2.002, 6.014, 7.095], [6.011, -0.001, 8.499], [6.011, 4.01, 8.499], [2.003, 4.01, 8.5], [2.003, 8.019, 8.499], [-0.003, 4.01, 9.935], [-0.003, 8.017, 9.934], [4.007, 8.017, 9.936], [4.007, 4.01, 9.936], [8.012, 2.004, 11.335], [8.012, 6.014, 11.339], [4.003, 2.004, 11.335], [4.003, 6.014, 11.34], [6.007, 2.003, 13.336], [1.998, 2.003, 13.336], [6.008, 6.013, 13.343], [1.998, 6.013, 13.343], [8.011, 8.02, 14.119], [4.002, 0.0, 14.119], [4.002, 4.006, 14.119], [8.011, 4.006, 14.119], [1.997, 2.002, 16.73], [6.007, 6.012, 16.713], [1.997, 6.012, 16.713], [6.007, 2.002, 16.73], [-0.008, 8.014, 16.766], [4.002, -0.005, 16.766], [4.002, 4.01, 16.766], [-0.008, 4.01, 16.766], [1.998, 2.002, 19.523], [1.998, 6.012, 19.511], [6.007, 2.002, 19.523], [6.007, 6.012, 19.511], [-0.007, 4.005, 19.549], [-0.007, 8.019, 19.549], [4.003, 4.005, 19.549], [4.003, 8.019, 19.549]]}}, {"contact_face": "(100)", "contact_strains_percent": [2.6, 2.6], "area_angstrom2": 80.4, "formula": "As46Ga40S24Y25", "electron_barrier_eV": 0.92, "hole_barrier_eV": 0.31, "interface_energy_J_per_m2": 0.27, "rough_electron_barriers_at_the_semiconductors_upper_and_lower_faces_from_the_field_in_its_middle_eV": [0.87, 0.97], "k_mesh": [4, 4, 1], "largest_force_eV_per_angstrom": 0.089, "relaxation_settled": true, "thickest_mixed_layer_angstrom": 1.8, "contact_atoms": 49, "contact_atoms_over_3.6_angstrom_from_the_semiconductors": 32, "structure_from_the_learned_potential": {"lattice_angstrom": [[4.01, 8.019, 0.0], [-8.019, 4.01, 0.0], [-2.559, 1.065, 39.661]], "species": ["S", "S", "S", "S", "S", "Y", "Y", "Y", "Y", "Y", "S", "S", "S", "S", "As", "Y", "Y", "Y", "Y", "Y", "As", "As", "As", "As", "As", "Ga", "Ga", "Ga", "Ga", "Ga", "As", "As", "As", "As", "As", "Ga", "Ga", "Ga", "Ga", "Ga", "As", "As", "As", "As", "As", "Ga", "Ga", "Ga", "Ga", "Ga", "As", "As", "As", "As", "As", "Ga", "Ga", "Ga", "Ga", "Ga", "As", "As", "As", "As", "As", "Ga", "Ga", "Ga", "Ga", "Ga", "As", "As", "As", "As", "As", "Ga", "Ga", "Ga", "Ga", "Ga", "As", "As", "As", "As", "As", "Ga", "Ga", "Ga", "Ga", "Ga", "As", "As", "As", "As", "As", "Ga", "Ga", "Ga", "Ga", "Ga", "As", "As", "As", "As", "As", "Y", "Y", "Y", "Y", "S", "S", "Y", "S", "S", "S", "Y", "Y", "Y", "Y", "Y", "S", "S", "S", "S", "S", "Y", "Y", "Y", "Y", "Y", "S", "S", "S", "S", "S"], "cartesian_positions_angstrom": [[-3.994, 3.97, -17.053], [-6.422, 7.17, -17.077], [2.446, 8.783, -17.038], [-0.799, 6.358, -17.012], [-3.201, 9.587, -17.013], [-0.348, 9.182, -17.078], [2.012, 5.984, -17.079], [-3.633, 6.767, -16.99], [-1.193, 3.536, -16.964], [-6.799, 4.378, -16.956], [-0.404, 9.07, -14.418], [2.023, 6.042, -14.376], [-1.358, 3.7, -14.352], [-6.585, 4.212, -14.348], [-3.624, 6.88, -14.193], [-0.82, 6.329, -14.126], [-3.148, 9.628, -14.112], [-3.977, 3.957, -13.592], [-5.99, 7.868, -12.392], [2.033, 8.145, -12.356], [0.083, 6.02, -11.428], [0.002, 2.007, -11.414], [-4.088, 10.006, -11.411], [-4.138, 5.868, -11.379], [-3.88, 2.061, -11.366], [-2.044, 6.047, -10.053], [-1.958, 9.979, -10.034], [-1.937, 2.251, -9.908], [-6.105, 5.774, -9.895], [2.006, 6.007, -9.825], [-2.004, 8.009, -8.571], [2.022, 8.11, -8.53], [-6.025, 7.923, -8.521], [-1.982, 4.143, -8.448], [-6.032, 3.873, -8.445], [-0.004, 8.024, -7.137], [-3.998, 8.007, -7.131], [-4.006, 4.008, -7.071], [0.023, 4.036, -7.065], [3.985, 7.988, -7.067], [-4.005, 1.991, -5.673], [-4.013, 6.02, -5.669], [-4.016, 9.992, -5.666], [-0.0, 2.002, -5.671], [0.009, 6.042, -5.665], [2.005, 6.015, -4.253], [-2.005, 2.005, -4.253], [-2.005, 6.015, -4.253], [-2.005, 10.024, -4.253], [-6.015, 6.015, -4.253], [2.005, 8.019, -2.835], [-2.005, 4.01, -2.835], [-2.005, 8.019, -2.835], [-6.015, 4.01, -2.835], [2.005, 4.01, -2.835], [-4.01, 8.019, -1.418], [4.01, 8.019, -1.418], [0.0, 4.01, -1.418], [0.0, 8.019, -1.418], [-4.01, 4.01, -1.418], [-4.01, 10.024, 0.0], [0.0, 2.005, 0.0], [0.0, 6.015, 0.0], [-4.01, 2.005, 0.0], [-4.01, 6.015, 0.0], [-2.005, 6.015, 1.418], [-2.005, 10.024, 1.418], [-6.015, 6.015, 1.418], [2.005, 6.015, 1.418], [-2.005, 2.005, 1.418], [-2.005, 8.019, 2.835], [-6.015, 4.01, 2.835], [2.005, 4.01, 2.835], [2.005, 8.019, 2.835], [-2.005, 4.01, 2.835], [0.0, 4.01, 4.253], [0.0, 8.019, 4.253], [-4.01, 4.01, 4.253], [-4.01, 8.019, 4.253], [0.0, 0.0, 4.253], [-0.016, 6.015, 5.67], [-4.014, 2.009, 5.674], [-3.987, 6.004, 5.675], [-4.009, 10.032, 5.67], [-0.012, 1.999, 5.673], [-6.006, 5.988, 7.056], [1.992, 6.043, 7.065], [-2.006, 10.015, 7.096], [-2.018, 2.01, 7.103], [-1.998, 6.02, 7.133], [-5.936, 8.017, 8.408], [-6.101, 4.005, 8.511], [1.888, 8.023, 8.52], [-1.896, 3.995, 8.54], [-2.001, 8.038, 8.543], [-4.008, 4.025, 9.791], [-4.017, 8.053, 9.925], [3.837, 8.087, 9.937], [0.258, 3.978, 9.941], [-0.074, 7.986, 10.061], [-4.014, 5.978, 11.342], [0.001, 5.921, 11.427], [-4.058, 10.059, 11.444], [0.022, 2.025, 11.432], [-4.065, 2.118, 11.462], [-1.942, 3.978, 12.284], [-6.074, 4.137, 12.396], [-3.383, 7.894, 13.361], [1.884, 6.563, 13.481], [-3.76, 4.48, 14.344], [-5.865, 8.065, 14.327], [-0.12, 9.793, 14.353], [-1.562, 1.135, 14.383], [-0.81, 7.202, 14.413], [-2.803, 10.399, 14.484], [1.885, 3.848, 16.959], [-1.316, 1.398, 17.016], [-3.737, 4.655, 17.04], [-0.573, 7.025, 17.106], [-2.963, 10.26, 17.148], [-0.93, 4.214, 17.046], [-6.544, 5.068, 17.084], [-3.369, 7.442, 17.091], [2.246, 6.629, 17.093], [-0.125, 9.858, 17.112], [2.262, 6.648, 19.862], [-0.179, 9.829, 19.852], [-6.558, 4.997, 19.843], [-0.946, 4.267, 19.818], [-3.3, 7.459, 19.86], [-1.345, 1.443, 19.847], [-3.752, 4.638, 19.848], [1.867, 3.821, 19.822], [-0.528, 7.037, 19.846], [-2.964, 10.251, 19.862]]}, "structure_relaxed_in_r2scan": {"lattice_angstrom": [[4.01, 8.019, 0.0], [-8.019, 4.01, 0.0], [-2.561, 1.07, 39.67]], "species": ["S", "S", "S", "S", "S", "Y", "Y", "Y", "Y", "Y", "S", "S", "S", "S", "As", "Y", "Y", "Y", "Y", "Y", "As", "As", "As", "As", "As", "Ga", "Ga", "Ga", "Ga", "Ga", "As", "As", "As", "As", "As", "Ga", "Ga", "Ga", "Ga", "Ga", "As", "As", "As", "As", "As", "Ga", "Ga", "Ga", "Ga", "Ga", "As", "As", "As", "As", "As", "Ga", "Ga", "Ga", "Ga", "Ga", "As", "As", "As", "As", "As", "Ga", "Ga", "Ga", "Ga", "Ga", "As", "As", "As", "As", "As", "Ga", "Ga", "Ga", "Ga", "Ga", "As", "As", "As", "As", "As", "Ga", "Ga", "Ga", "Ga", "Ga", "As", "As", "As", "As", "As", "Ga", "Ga", "Ga", "Ga", "Ga", "As", "As", "As", "As", "As", "Y", "Y", "Y", "Y", "S", "S", "Y", "S", "S", "S", "Y", "Y", "Y", "Y", "Y", "S", "S", "S", "S", "S", "Y", "Y", "Y", "Y", "Y", "S", "S", "S", "S", "S"], "cartesian_positions_angstrom": [[-4.004, 3.959, -17.037], [-6.43, 7.187, -17.064], [2.432, 8.766, -17.05], [-0.791, 6.37, -17.019], [-3.195, 9.606, -17.026], [-0.348, 9.183, -17.066], [2.01, 5.971, -17.06], [-3.654, 6.769, -17.043], [-1.203, 3.537, -16.985], [-6.79, 4.403, -16.959], [-0.416, 9.098, -14.409], [2.021, 6.038, -14.366], [-1.352, 3.708, -14.364], [-6.61, 4.224, -14.349], [-3.644, 6.877, -14.238], [-0.818, 6.339, -14.142], [-3.17, 9.632, -14.129], [-3.981, 3.969, -13.619], [-5.984, 7.837, -12.431], [2.064, 8.155, -12.399], [0.08, 6.059, -11.434], [0.006, 2.008, -11.381], [-4.079, 9.962, -11.408], [-4.122, 5.748, -11.317], [-3.876, 2.117, -11.331], [-2.018, 6.038, -10.038], [-1.965, 9.984, -10.034], [-1.922, 2.213, -9.872], [-6.109, 5.812, -9.864], [2.003, 6.008, -9.844], [-2.003, 8.011, -8.57], [2.025, 8.089, -8.522], [-6.029, 7.943, -8.516], [-1.978, 4.138, -8.44], [-6.029, 3.871, -8.447], [-0.003, 8.025, -7.132], [-3.999, 8.005, -7.129], [-4.005, 4.008, -7.075], [0.02, 4.032, -7.055], [3.992, 7.989, -7.062], [-4.005, 1.993, -5.674], [-4.014, 6.02, -5.671], [-4.017, 9.992, -5.666], [0.001, 2.0, -5.668], [0.01, 6.042, -5.664], [2.005, 6.015, -4.253], [-2.005, 2.005, -4.253], [-2.005, 6.015, -4.253], [-2.005, 10.024, -4.253], [-6.015, 6.015, -4.253], [2.005, 8.019, -2.835], [-2.005, 4.01, -2.835], [-2.005, 8.019, -2.835], [-6.015, 4.01, -2.835], [2.005, 4.01, -2.835], [-4.01, 8.019, -1.418], [4.01, 8.019, -1.418], [0.0, 4.01, -1.418], [0.0, 8.019, -1.418], [-4.01, 4.01, -1.418], [-4.01, 10.024, 0.0], [0.0, 2.005, 0.0], [0.0, 6.015, 0.0], [-4.01, 2.005, 0.0], [-4.01, 6.015, 0.0], [-2.005, 6.015, 1.418], [-2.005, 10.024, 1.418], [-6.015, 6.015, 1.418], [2.005, 6.015, 1.418], [-2.005, 2.005, 1.418], [-2.005, 8.019, 2.835], [-6.015, 4.01, 2.835], [2.005, 4.01, 2.835], [2.005, 8.019, 2.835], [-2.005, 4.01, 2.835], [0.0, 4.01, 4.253], [0.0, 8.019, 4.253], [-4.01, 4.01, 4.253], [-4.01, 8.019, 4.253], [0.0, 0.0, 4.253], [-0.012, 6.016, 5.669], [-4.015, 2.01, 5.674], [-3.984, 6.004, 5.673], [-4.008, 10.033, 5.668], [-0.01, 1.998, 5.67], [-6.005, 5.986, 7.053], [1.997, 6.043, 7.067], [-2.009, 10.017, 7.096], [-2.016, 2.003, 7.099], [-1.992, 6.015, 7.129], [-5.93, 8.014, 8.399], [-6.086, 4.006, 8.511], [1.894, 8.022, 8.523], [-1.906, 3.991, 8.53], [-1.996, 8.036, 8.537], [-4.004, 4.017, 9.797], [-4.017, 8.04, 9.907], [3.858, 8.098, 9.925], [0.236, 3.976, 9.905], [-0.068, 7.995, 10.059], [-4.004, 5.974, 11.332], [-0.002, 5.92, 11.39], [-4.077, 10.035, 11.408], [0.041, 2.032, 11.408], [-4.07, 2.118, 11.458], [-1.921, 3.981, 12.323], [-6.082, 4.153, 12.428], [-3.388, 7.896, 13.342], [1.879, 6.552, 13.448], [-3.782, 4.484, 14.365], [-5.866, 8.071, 14.337], [-0.122, 9.804, 14.34], [-1.562, 1.135, 14.381], [-0.807, 7.199, 14.397], [-2.812, 10.381, 14.482], [1.879, 3.847, 16.981], [-1.3, 1.412, 17.008], [-3.746, 4.662, 17.065], [-0.584, 7.007, 17.079], [-2.964, 10.285, 17.129], [-0.935, 4.218, 17.041], [-6.547, 5.062, 17.073], [-3.351, 7.459, 17.084], [2.246, 6.648, 17.09], [-0.131, 9.843, 17.12], [2.255, 6.626, 19.864], [-0.146, 9.87, 19.865], [-6.536, 5.045, 19.844], [-0.951, 4.238, 19.831], [-3.365, 7.442, 19.861], [-1.34, 1.42, 19.85], [-3.744, 4.64, 19.859], [1.853, 3.842, 19.822], [-0.55, 7.044, 19.845], [-2.953, 10.257, 19.864]]}}], "notes_on_the_results": {"notes": ["in cells 1 and 2 the two interfaces together are rich in the semiconductor's anions, as the search could choose among a face's endings and add atoms; a real contact with fewer to draw on could have another barrier", "the chemical potentials given are in the middle of the range that the two crystals allow; the search could add or remove atoms at those, as if from a reservoir, and the interface energy includes what that gained; had the two crystals been their only source, with pure elements left over, the same cells would give about 0.5 J/m², or less if those elements reacted in turn", "at hole barriers under 0.05 eV the Fermi level is inside r²SCAN's own valence band, whose holes may hold the barrier up", "in 1 of its 2 cells the two crystals have mixed, so the interface isn't abrupt: the barrier there is that of the mixed layer found, and not of the contact's own crystal and face, and the interface energy includes the heat of that reaction, as far as this thin cell and short search let it go", "the calculated gap is 0.2 to 0.4 eV narrower than the measured one"]}, "run_times": ["structure search with the learned potential PET-MAD, 3 runs (108 to 135 atoms): 384 to 543 s each on 16 vCPUs (AMD EPYC, Intel Xeon).", "r²SCAN relaxation in our DFT code, 2 runs (108 to 135 atoms): 88 to 165 s each on 16 vCPUs (AMD EPYC, Intel Xeon).", "r²SCAN single point in our DFT code (108 atoms): 340 s on 16 vCPUs (AMD EPYC).", "r²SCAN single point in our DFT code (135 atoms): 105 s on 60 vCPUs (AMD EPYC)."]}